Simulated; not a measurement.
{"subject": "A step of wet etching: the Si–N bond of SiF₃–NHSiH₃, attacked in water by F⁻, with 2 further water molecules", "context": "The cluster is a free molecule that stands for one site of silicon nitride, with no lattice to hold it. The etchant is met in ammonium fluoride and buffered HF. Clusters and etchants are crossed systematically, so this needn't be a workable etch, and one step's rate isn't a film's etch rate.", "cluster_smiles": "F[Si:1](F)(F)[NH:2][SiH3]", "etchant_smiles": "[F-:3]", "numbered_atoms": "1 is the centre, 2 leaves it, and 3 or an atom like it attacks. Protons on N, O, S and halogens are free to move, so the names are of the starting forms.", "total_charge": -1, "method": {"search": "A learned potential (OrbMol-v2), with a correction for the solvent that we fitted to DFT, searched at random for the complexes, intermediates and saddles, with protons passing directly or by way of the other molecules. It kept only paths on which the named etchant breaks the named bond, though a water may bind the centre too, and which leave the cluster's other bonds whole. So an attack by another of the molecules, on another bond or on a capping group may be faster. Most of that search ran on a quicker network that we taught to copy the potential, which then refined the lowest. All structures are closed shells, so no path by way of radicals, or of the solid's own electrons and holes, was searched.", "structures_and_vibrations": "B3LYP-D4 in PySCF, in a C-PCM continuum of water with SMD's radii (but at least 2 Å for metals), then converged the lowest candidates, followed each saddle downhill to both its ends by relaxations in short steps, and gave the vibrations, by differences of its forces. Its basis is def2-SVP on H to F, and def2-TZVP on heavier atoms without the main groups' f functions, with diffuse functions on N, chalcogens and halogens. Every structure, vibration and energy here is from DFT or beyond. ", "energies": "Final energies are single points by PySCF, in the def2-TZVPD basis with density fitting, in SMD's continuum of water at 25 °C, with SMD18's radii for Br and I and at least 2 Å for each metal. Elements past Kr have def2's scalar-relativistic core potentials, and there is no other relativity, no spin–orbit coupling and no counterpoise correction. The second continuum is C-PCM, with 1.2 times the van der Waals radii (1.32 Å for H, and at least 2.4 Å for metals) and no surface tensions. The values in a vacuum are on the same structures. There most ions with two or more negative charges don't bind their last electrons, which only the basis holds in. CCSD(T) is a composite estimate of its basis limit in a vacuum, with ωB97M-V's solvation energy added: Hartree–Fock in quadruple zeta, MP2's correlation extrapolated from triple and quadruple zeta (both by PySCF), and Psi4's DLPNO-CCSD(T) less its local MP2 in triple zeta, with its normal cut-offs, but for a tight one on pairs and looser ones on triples. The bases are jun-cc-pV(n+d)Z for H, B to F and Al to Cl, cc-pwCVnZ for the d block, and aug-cc-pwCVnZ less its highest diffuse shell for the heavier p block, with core potentials from Cu on. The d block's outer cores and the heavier p block's d shells are correlated, and other cores are frozen. On 14 small reactions of ours, the local approximation was 0.014 eV (0.6% of their mean size) from canonical CCSD(T) on average, and at most 0.04 eV (3%), and bound every complex a little too weakly.", "charges_and_bond_orders": "Charges, Wiberg's bond orders (both in intrinsic atomic orbitals) and frontier levels are ωB97M-V's in SMD. Atoms are numbered by their lines in that point's own structure, and angles are in degrees.", "free_energies": "A free energy adds to each method's energy the zero-point and thermal terms of a rigid rotor and harmonic oscillator, with Grimme's free-rotor entropy for soft modes, at 1 mol/L. Each state is the lowest arrangement that was found for it, with no symmetry number or entropy of conformers, so values are for one bond. Changes of conformer and of hydrogen bonds, the moves of protons away from an intermediate's centre or within the reactants' and products' complexes, and a metal's uptake of water are all taken to be fast.", "barriers_and_rates": "The barrier is the largest rise in free energy along the path, from the separate reactants, their complex, or any intermediate that is reached before that rise's top. B3LYP-D4, with estimated thermal terms, judges which minima off the path are so reached. But where such a minimum seemed deep enough to raise the barrier, and its way in lay within about 30 kJ/mol of that top, ωB97M-V at 25 °C settles it for all methods. Every method's barrier is along the path that is lowest by ωB97M-V, which needn't be its own lowest. Rates are Eyring's, with no tunnelling or recrossing. The continuum is that of pure water at 25 °C at every temperature, which is a rough stand-in for a hot or concentrated bath, and its own entropy is counted in the energy. Bringing molecules together costs a gas's entropy here, so a barrier from the separate reactants probably grows too fast with temperature, by roughly 15 kJ/mol in 100 K, and these rates give no reliable activation energy. One sort of minimum off the path doesn't count towards the barrier: one with another of the molecules on its centre, if breaking the named bond from there was found to be clearly easier than returning to the path."}, "known_errors": "These calculations missed their check against measurements, in every method. On 31 measured rates of molecules in water, ωB97M-V's barriers are 13 kJ/mol (17%) off on average, which is over a hundredfold in rate. It orders 49 of 53 clearly different pairs of molecules' rates rightly, but its differences are about as far off as the measured ones are large. Against 19 etch rates of Si, Ge and their compounds, each taken as one site's barrier, it's 27 kJ/mol (30%) off, and orders only 16 of 21 clear pairs rightly, so it doesn't predict selectivities. Its 22 activation energies are 30 kJ/mol (51%) too low on average. No molecule tested an oxidation, fluoride's attack on Si, or any bond of Si or Ge but Si–O, and nothing tested HfO₂, ZrO₂, a low-k film or any III–V compound but AlN. For Si–N bonds, ωB97M-V's barriers are 38 kJ/mol (40%) too low on average against six etch rates of silicon nitride, and they wrongly make it faster than silica in dilute HF. In our own tests, three new searches in place of the one, with an earlier and less thorough way of following them up, moved 102 barriers by 4 kJ/mol (6%) on average, 13 of them by over 10, and by at most 26. Converging and vibrating the structures again in a triple-zeta basis on every atom moved 21 smaller cases' barriers by 1.2 kJ/mol (1.4%) on average, and by at most 4. The forces leave out the grid's response. Adding it, on a finer grid, moved 34 structures' free energies by 0.3 kJ/mol on average (0.4% of a typical barrier), and by at most 3.", "separate_reactants": {"about": "The zero of every level is the cluster alone at 1 mol/L, and the etchant together with its waters at 1 mol/L, each in the continuum.", "cluster": {"centre": "Si2", "centre's_charge": 2.09, "centre's_neighbours": [{"atoms": "Si2–N5", "group": "NH(Si), which leaves", "length_ang": 1.665, "bond_order": 0.86, "charge": -1.22, "hydrogen_bonds_accepted": 0}, {"atoms": "Si2–F1", "group": "F", "length_ang": 1.595, "bond_order": 0.65, "charge": -0.57, "hydrogen_bonds_accepted": 0, "angle_from_the_leaving_atom": 115}, {"atoms": "Si2–F3", "group": "F", "length_ang": 1.59, "bond_order": 0.65, "charge": -0.57, "hydrogen_bonds_accepted": 0, "angle_from_the_leaving_atom": 111}, {"atoms": "Si2–F4", "group": "F", "length_ang": 1.592, "bond_order": 0.65, "charge": -0.57, "hydrogen_bonds_accepted": 0, "angle_from_the_leaving_atom": 113}], "highest_filled_eV": -10.574, "lowest_empty_eV": 0.729, "imaginary_modes_counted_as_real_per_cm": ["52i"]}, "etchant_with_its_waters": {"molecules": "F⁻ + 2 H₂O", "highest_filled_eV": -10.877, "imaginary_modes_counted_as_real_per_cm": ["32i"]}}, "mechanism": "associative: the centre takes a new group, and the bond breaks afterwards", "lowest_path_found": [{"point": "the reactants' complex", "molecules": "Si₂H₄NF₃ + F⁻ + 2 H₂O", "free_energy_at_25_C_kJ_per_mol": {"ωB97M-V": 14.6, "PBE0-D3(BJ)": 12.8, "r²SCAN-D4": 9.5, "LC-ωPBE-D3(BJ)": 17.7, "CCSD(T)": 15.0, "ωB97M-V in C-PCM": 17.0}, "energy_without_thermal_terms_by_ωB97M-V_kJ_per_mol": -35.4, "centre": "Si2", "centre's_charge": 2.07, "centre's_neighbours": [{"atoms": "Si2–N5", "group": "NH(Si), which leaves", "length_ang": 1.654, "bond_order": 0.89, "charge": -1.25, "hydrogen_bonds_accepted": 0}, {"atoms": "Si2–F1", "group": "F", "length_ang": 1.593, "bond_order": 0.65, "charge": -0.57, "hydrogen_bonds_accepted": 0, "angle_from_the_leaving_atom": 113}, {"atoms": "Si2–F3", "group": "F", "length_ang": 1.6, "bond_order": 0.64, "charge": -0.57, "hydrogen_bonds_accepted": 0, "angle_from_the_leaving_atom": 114}, {"atoms": "Si2–F4", "group": "F", "length_ang": 1.6, "bond_order": 0.64, "charge": -0.57, "hydrogen_bonds_accepted": 0, "angle_from_the_leaving_atom": 114}]}, {"point": "saddle 1", "what": "Between the two ends of its descents, Si2–F7 forms.", "unstable_mode_per_cm": "61i", "that_mode_mostly_changes": ["Si2–F7"], "free_energy_at_25_C_kJ_per_mol": {"ωB97M-V": 14.9, "PBE0-D3(BJ)": 17.8, "r²SCAN-D4": 10.9, "LC-ωPBE-D3(BJ)": 19.7, "CCSD(T)": 16.8, "ωB97M-V in C-PCM": 17.2}, "energy_without_thermal_terms_by_ωB97M-V_kJ_per_mol": -33.9, "centre": "Si2", "centre's_charge": 2.06, "centre's_neighbours": [{"atoms": "Si2–N5", "group": "NH(Si), which leaves", "length_ang": 1.663, "bond_order": 0.86, "charge": -1.23, "hydrogen_bonds_accepted": 0}, {"atoms": "Si2–F1", "group": "F", "length_ang": 1.601, "bond_order": 0.64, "charge": -0.58, "hydrogen_bonds_accepted": 0, "angle_from_the_leaving_atom": 109}, {"atoms": "Si2–F3", "group": "F", "length_ang": 1.596, "bond_order": 0.65, "charge": -0.57, "hydrogen_bonds_accepted": 0, "angle_from_the_leaving_atom": 116}, {"atoms": "Si2–F4", "group": "F", "length_ang": 1.596, "bond_order": 0.65, "charge": -0.57, "hydrogen_bonds_accepted": 0, "angle_from_the_leaving_atom": 117}, {"atoms": "Si2–F7", "group": "F", "length_ang": 2.878, "bond_order": 0.06, "charge": -0.72, "hydrogen_bonds_accepted": 3, "angle_from_the_leaving_atom": 67}]}, {"point": "intermediate 1", "what": "an adduct", "molecules": "Si₂H₄NF₄⁻ + 2 H₂O", "free_energy_at_25_C_kJ_per_mol": {"ωB97M-V": -49.7, "PBE0-D3(BJ)": -42.0, "r²SCAN-D4": -50.1, "LC-ωPBE-D3(BJ)": -42.2, "CCSD(T)": -48.5, "ωB97M-V in C-PCM": -51.0}, "energy_without_thermal_terms_by_ωB97M-V_kJ_per_mol": -111.4, "centre": "Si2", "centre's_charge": 2.0, "centre's_neighbours": [{"atoms": "Si2–N5", "group": "NH(Si), which leaves", "length_ang": 1.714, "bond_order": 0.78, "charge": -1.2, "hydrogen_bonds_accepted": 0}, {"atoms": "Si2–F1", "group": "F", "length_ang": 1.65, "bond_order": 0.57, "charge": -0.59, "hydrogen_bonds_accepted": 1, "angle_from_the_leaving_atom": 123}, {"atoms": "Si2–F3", "group": "F", "length_ang": 1.64, "bond_order": 0.59, "charge": -0.6, "hydrogen_bonds_accepted": 0, "angle_from_the_leaving_atom": 124}, {"atoms": "Si2–F4", "group": "F", "length_ang": 1.723, "bond_order": 0.48, "charge": -0.62, "hydrogen_bonds_accepted": 1, "angle_from_the_leaving_atom": 92}, {"atoms": "Si2–F7", "group": "F", "length_ang": 1.702, "bond_order": 0.5, "charge": -0.64, "hydrogen_bonds_accepted": 0, "angle_from_the_leaving_atom": 91}]}, {"point": "saddle 2", "what": "Between the two ends of its descents, Si2–O8 forms.", "unstable_mode_per_cm": "88i", "that_mode_mostly_changes": ["Si2–O8"], "free_energy_at_25_C_kJ_per_mol": {"ωB97M-V": -13.7, "PBE0-D3(BJ)": 0.1, "r²SCAN-D4": -12.7, "LC-ωPBE-D3(BJ)": -2.5, "CCSD(T)": -5.6, "ωB97M-V in C-PCM": -17.9}, "energy_without_thermal_terms_by_ωB97M-V_kJ_per_mol": -82.7, "note": "By ωB97M-V, with the thermal terms, it lies under a neighbouring minimum, and so is no barrier from that side.", "centre": "Si2", "centre's_charge": 1.96, "centre's_neighbours": [{"atoms": "Si2–N5", "group": "NH(Si), which leaves", "length_ang": 1.757, "bond_order": 0.7, "charge": -1.2, "hydrogen_bonds_accepted": 0}, {"atoms": "Si2–F1", "group": "F", "length_ang": 1.678, "bond_order": 0.55, "charge": -0.63, "hydrogen_bonds_accepted": 0, "angle_from_the_leaving_atom": 161}, {"atoms": "Si2–F3", "group": "F", "length_ang": 1.662, "bond_order": 0.55, "charge": -0.63, "hydrogen_bonds_accepted": 0, "angle_from_the_leaving_atom": 103}, {"atoms": "Si2–F4", "group": "F", "length_ang": 1.685, "bond_order": 0.52, "charge": -0.64, "hydrogen_bonds_accepted": 0, "angle_from_the_leaving_atom": 92}, {"atoms": "Si2–F7", "group": "F", "length_ang": 1.725, "bond_order": 0.47, "charge": -0.61, "hydrogen_bonds_accepted": 1, "angle_from_the_leaving_atom": 89}, {"atoms": "Si2–O8", "group": "OH₂", "length_ang": 2.387, "bond_order": 0.17, "charge": -0.75, "hydrogen_bonds_accepted": 0, "angle_from_the_leaving_atom": 84}]}, {"point": "intermediate 2", "what": "an adduct", "molecules": "Si₂H₆NOF₄⁻ + H₂O", "free_energy_at_25_C_kJ_per_mol": {"ωB97M-V": -12.8, "PBE0-D3(BJ)": -2.3, "r²SCAN-D4": -15.6, "LC-ωPBE-D3(BJ)": -5.3, "CCSD(T)": -4.0, "ωB97M-V in C-PCM": -16.8}, "energy_without_thermal_terms_by_ωB97M-V_kJ_per_mol": -88.1, "centre": "Si2", "centre's_charge": 1.95, "centre's_neighbours": [{"atoms": "Si2–N5", "group": "NH(Si), which leaves", "length_ang": 1.812, "bond_order": 0.61, "charge": -1.17, "hydrogen_bonds_accepted": 1}, {"atoms": "Si2–F1", "group": "F", "length_ang": 1.701, "bond_order": 0.52, "charge": -0.65, "hydrogen_bonds_accepted": 0, "angle_from_the_leaving_atom": 171}, {"atoms": "Si2–F3", "group": "F", "length_ang": 1.699, "bond_order": 0.51, "charge": -0.65, "hydrogen_bonds_accepted": 0, "angle_from_the_leaving_atom": 91}, {"atoms": "Si2–F4", "group": "F", "length_ang": 1.687, "bond_order": 0.53, "charge": -0.64, "hydrogen_bonds_accepted": 0, "angle_from_the_leaving_atom": 97}, {"atoms": "Si2–F7", "group": "F", "length_ang": 1.703, "bond_order": 0.49, "charge": -0.64, "hydrogen_bonds_accepted": 0, "angle_from_the_leaving_atom": 90}, {"atoms": "Si2–O8", "group": "OH₂", "length_ang": 2.024, "bond_order": 0.32, "charge": -0.7, "hydrogen_bonds_accepted": 0, "angle_from_the_leaving_atom": 89}]}, {"point": "saddle 3", "what": "Between the two ends of its descents, H10 moves from O9 to N5 and H15 moves from O8 to O9.", "unstable_mode_per_cm": "1137i", "that_mode_mostly_changes": ["N5–H10", "O9–H10"], "free_energy_at_25_C_kJ_per_mol": {"ωB97M-V": 2.2, "PBE0-D3(BJ)": 2.9, "r²SCAN-D4": -14.8, "LC-ωPBE-D3(BJ)": 2.6, "CCSD(T)": 13.1, "ωB97M-V in C-PCM": -1.4}, "energy_without_thermal_terms_by_ωB97M-V_kJ_per_mol": -64.0, "centre": "Si2", "centre's_charge": 1.96, "centre's_neighbours": [{"atoms": "Si2–N5", "group": "NH₂(Si), which leaves", "length_ang": 1.884, "bond_order": 0.52, "charge": -1.06, "hydrogen_bonds_accepted": 0}, {"atoms": "Si2–F1", "group": "F", "length_ang": 1.691, "bond_order": 0.53, "charge": -0.64, "hydrogen_bonds_accepted": 0, "angle_from_the_leaving_atom": 175}, {"atoms": "Si2–F3", "group": "F", "length_ang": 1.698, "bond_order": 0.51, "charge": -0.65, "hydrogen_bonds_accepted": 0, "angle_from_the_leaving_atom": 89}, {"atoms": "Si2–F4", "group": "F", "length_ang": 1.687, "bond_order": 0.52, "charge": -0.64, "hydrogen_bonds_accepted": 0, "angle_from_the_leaving_atom": 93}, {"atoms": "Si2–F7", "group": "F", "length_ang": 1.699, "bond_order": 0.49, "charge": -0.64, "hydrogen_bonds_accepted": 0, "angle_from_the_leaving_atom": 89}, {"atoms": "Si2–O8", "group": "OH₂", "length_ang": 1.914, "bond_order": 0.4, "charge": -0.73, "hydrogen_bonds_accepted": 0, "angle_from_the_leaving_atom": 89}], "other_changing_bonds": [{"atoms": "N5–H10", "length_ang": 1.277, "bond_order": 0.45}, {"atoms": "O8–H15", "length_ang": 1.066, "bond_order": 0.58}, {"atoms": "O9–H10", "length_ang": 1.243, "bond_order": 0.4}, {"atoms": "O9–H15", "length_ang": 1.429, "bond_order": 0.26}]}, {"point": "intermediate 3", "what": "an adduct", "molecules": "Si₂H₆NOF₄⁻ + H₂O", "free_energy_at_25_C_kJ_per_mol": {"ωB97M-V": -68.6, "PBE0-D3(BJ)": -56.7, "r²SCAN-D4": -68.5, "LC-ωPBE-D3(BJ)": -64.5, "CCSD(T)": -60.7, "ωB97M-V in C-PCM": -71.8}, "energy_without_thermal_terms_by_ωB97M-V_kJ_per_mol": -141.0, "centre": "Si2", "centre's_charge": 1.97, "centre's_neighbours": [{"atoms": "Si2–N5", "group": "NH₂(Si), which leaves", "length_ang": 1.996, "bond_order": 0.39, "charge": -0.94, "hydrogen_bonds_accepted": 0}, {"atoms": "Si2–F1", "group": "F", "length_ang": 1.697, "bond_order": 0.5, "charge": -0.66, "hydrogen_bonds_accepted": 0, "angle_from_the_leaving_atom": 87}, {"atoms": "Si2–F3", "group": "F", "length_ang": 1.692, "bond_order": 0.53, "charge": -0.65, "hydrogen_bonds_accepted": 0, "angle_from_the_leaving_atom": 177}, {"atoms": "Si2–F4", "group": "F", "length_ang": 1.706, "bond_order": 0.51, "charge": -0.65, "hydrogen_bonds_accepted": 0, "angle_from_the_leaving_atom": 86}, {"atoms": "Si2–F7", "group": "F", "length_ang": 1.71, "bond_order": 0.49, "charge": -0.66, "hydrogen_bonds_accepted": 0, "angle_from_the_leaving_atom": 88}, {"atoms": "Si2–O8", "group": "OH", "length_ang": 1.751, "bond_order": 0.55, "charge": -0.88, "hydrogen_bonds_accepted": 1, "angle_from_the_leaving_atom": 89}], "imaginary_modes_counted_as_real_per_cm": ["18i"]}, {"point": "saddle 4", "what": "Between the two ends of its descents, Si2–N5 breaks.", "unstable_mode_per_cm": "69i", "that_mode_mostly_changes": ["Si2–N5"], "free_energy_at_25_C_kJ_per_mol": {"ωB97M-V": -51.2, "PBE0-D3(BJ)": -40.0, "r²SCAN-D4": -52.5, "LC-ωPBE-D3(BJ)": -42.2, "CCSD(T)": -46.8, "ωB97M-V in C-PCM": -56.7}, "energy_without_thermal_terms_by_ωB97M-V_kJ_per_mol": -111.9, "centre": "Si2", "centre's_charge": 2.04, "centre's_neighbours": [{"atoms": "Si2–N5", "group": "NH₂(Si), which leaves", "length_ang": 3.158, "bond_order": 0.05, "charge": -1.02, "hydrogen_bonds_accepted": 0}, {"atoms": "Si2–F1", "group": "F", "length_ang": 1.681, "bond_order": 0.53, "charge": -0.64, "hydrogen_bonds_accepted": 0, "angle_from_the_leaving_atom": 84}, {"atoms": "Si2–F3", "group": "F", "length_ang": 1.693, "bond_order": 0.52, "charge": -0.64, "hydrogen_bonds_accepted": 0, "angle_from_the_leaving_atom": 87}, {"atoms": "Si2–F4", "group": "F", "length_ang": 1.638, "bond_order": 0.58, "charge": -0.61, "hydrogen_bonds_accepted": 0, "angle_from_the_leaving_atom": 177}, {"atoms": "Si2–F7", "group": "F", "length_ang": 1.652, "bond_order": 0.58, "charge": -0.61, "hydrogen_bonds_accepted": 0, "angle_from_the_leaving_atom": 72}, {"atoms": "Si2–O8", "group": "OH", "length_ang": 1.684, "bond_order": 0.67, "charge": -0.89, "hydrogen_bonds_accepted": 1, "angle_from_the_leaving_atom": 73}]}, {"point": "the products' complex", "molecules": "SiHOF₄⁻ + SiH₅N + H₂O", "free_energy_at_25_C_kJ_per_mol": {"ωB97M-V": -67.1, "PBE0-D3(BJ)": -60.5, "r²SCAN-D4": -71.6, "LC-ωPBE-D3(BJ)": -59.1, "CCSD(T)": -65.4, "ωB97M-V in C-PCM": -71.8}, "energy_without_thermal_terms_by_ωB97M-V_kJ_per_mol": -133.6, "centre": "Si2", "centre's_charge": 2.03, "centre's_neighbours": [{"atoms": "Si2–N5", "group": "NH₂(Si), which leaves", "length_ang": 3.9, "bond_order": 0, "charge": -1.01, "hydrogen_bonds_accepted": 1}, {"atoms": "Si2–F1", "group": "F", "length_ang": 1.644, "bond_order": 0.59, "charge": -0.61, "hydrogen_bonds_accepted": 0}, {"atoms": "Si2–F3", "group": "F", "length_ang": 1.691, "bond_order": 0.52, "charge": -0.65, "hydrogen_bonds_accepted": 0}, {"atoms": "Si2–F4", "group": "F", "length_ang": 1.712, "bond_order": 0.5, "charge": -0.64, "hydrogen_bonds_accepted": 1}, {"atoms": "Si2–F7", "group": "F", "length_ang": 1.645, "bond_order": 0.58, "charge": -0.61, "hydrogen_bonds_accepted": 0}, {"atoms": "Si2–O8", "group": "OH", "length_ang": 1.648, "bond_order": 0.75, "charge": -0.95, "hydrogen_bonds_accepted": 0}]}], "barrier": {"at_25_C_kJ_per_mol": {"ωB97M-V": 51.8, "PBE0-D3(BJ)": 44.9, "r²SCAN-D4": 37.4, "LC-ωPBE-D3(BJ)": 44.7, "CCSD(T)": 61.6, "ωB97M-V in C-PCM": 49.6}, "range_over_the_methods_kJ_per_mol": 24.2, "that_range_as_percent_of_ωB97M-V's_barrier": 47, "by_ωB97M-V_it_runs": "from intermediate 1 to saddle 3", "its_parts_by_ωB97M-V_kJ_per_mol": {"energy_in_a_vacuum": 79.2, "the_continuum": -31.8, "zero_point_energy": -7.0, "thermal_enthalpy": -8.2, "minus_T_times_entropy": 19.7}, "the_same_rise_by_the_structures'_B3LYP-D4_kJ_per_mol": 50.5}, "rates": [{"celsius": 25, "barrier_by_ωB97M-V_kJ_per_mol": 51.8, "log10_of_the_rate_per_second_with_1_mol_per_L_of_etchant": {"ωB97M-V": 3.7, "PBE0-D3(BJ)": 4.9, "r²SCAN-D4": 6.2, "LC-ωPBE-D3(BJ)": 5.0, "CCSD(T)": 2.0, "ωB97M-V in C-PCM": 4.1}}, {"celsius": 80, "barrier_by_ωB97M-V_kJ_per_mol": 54.8, "log10_of_the_rate_per_second_with_1_mol_per_L_of_etchant": {"ωB97M-V": 4.8, "PBE0-D3(BJ)": 5.8, "r²SCAN-D4": 7.1, "LC-ωPBE-D3(BJ)": 5.8, "CCSD(T)": 3.3, "ωB97M-V in C-PCM": 5.1}}], "another_path": {"mechanism": "associative: the centre takes a new group, and the bond breaks afterwards", "points": ["the reactants' complex", {"point": "saddle 5", "what": "Between the two ends of its descents, Si2–O8 forms and H15 moves from O8 to F7.", "unstable_mode_per_cm": "53i", "that_mode_mostly_changes": ["Si2–O8"], "free_energy_at_25_C_kJ_per_mol": {"ωB97M-V": 19.0, "PBE0-D3(BJ)": 21.0, "r²SCAN-D4": 13.9, "LC-ωPBE-D3(BJ)": 24.1, "CCSD(T)": 21.8, "ωB97M-V in C-PCM": 17.6}, "energy_without_thermal_terms_by_ωB97M-V_kJ_per_mol": -34.3, "centre": "Si2", "centre's_charge": 2.05, "centre's_neighbours": [{"atoms": "Si2–N5", "group": "NH(Si), which leaves", "length_ang": 1.662, "bond_order": 0.88, "charge": -1.23, "hydrogen_bonds_accepted": 0}, {"atoms": "Si2–F1", "group": "F", "length_ang": 1.595, "bond_order": 0.65, "charge": -0.57, "hydrogen_bonds_accepted": 0, "angle_from_the_leaving_atom": 118}, {"atoms": "Si2–F3", "group": "F", "length_ang": 1.607, "bond_order": 0.62, "charge": -0.58, "hydrogen_bonds_accepted": 0, "angle_from_the_leaving_atom": 107}, {"atoms": "Si2–F4", "group": "F", "length_ang": 1.597, "bond_order": 0.64, "charge": -0.57, "hydrogen_bonds_accepted": 0, "angle_from_the_leaving_atom": 118}, {"atoms": "Si2–O8", "group": "OH₂", "length_ang": 2.973, "bond_order": 0.06, "charge": -0.84, "hydrogen_bonds_accepted": 0, "angle_from_the_leaving_atom": 80}]}, {"point": "intermediate 4", "what": "an adduct", "molecules": "Si₂H₅NOF₃⁻ + HF + H₂O", "free_energy_at_25_C_kJ_per_mol": {"ωB97M-V": -25.3, "PBE0-D3(BJ)": -21.4, "r²SCAN-D4": -27.2, "LC-ωPBE-D3(BJ)": -22.6, "CCSD(T)": -21.8, "ωB97M-V in C-PCM": -34.5}, "energy_without_thermal_terms_by_ωB97M-V_kJ_per_mol": -84.4, "centre": "Si2", "centre's_charge": 1.96, "centre's_neighbours": [{"atoms": "Si2–N5", "group": "NH(Si), which leaves", "length_ang": 1.725, "bond_order": 0.76, "charge": -1.2, "hydrogen_bonds_accepted": 0}, {"atoms": "Si2–F1", "group": "F", "length_ang": 1.725, "bond_order": 0.47, "charge": -0.65, "hydrogen_bonds_accepted": 0, "angle_from_the_leaving_atom": 90}, {"atoms": "Si2–F3", "group": "F", "length_ang": 1.651, "bond_order": 0.58, "charge": -0.61, "hydrogen_bonds_accepted": 0, "angle_from_the_leaving_atom": 120}, {"atoms": "Si2–F4", "group": "F", "length_ang": 1.704, "bond_order": 0.5, "charge": -0.66, "hydrogen_bonds_accepted": 0, "angle_from_the_leaving_atom": 92}, {"atoms": "Si2–O8", "group": "OH", "length_ang": 1.686, "bond_order": 0.65, "charge": -0.85, "hydrogen_bonds_accepted": 1, "angle_from_the_leaving_atom": 125}], "imaginary_modes_counted_as_real_per_cm": ["34i"]}, {"point": "saddle 6", "what": "Between the two ends of its descents, Si2–F7 forms and H15 moves from F7 to N5.", "unstable_mode_per_cm": "134i", "that_mode_mostly_changes": ["Si2–F7", "F7–H15"], "free_energy_at_25_C_kJ_per_mol": {"ωB97M-V": 8.9, "PBE0-D3(BJ)": 16.0, "r²SCAN-D4": 4.8, "LC-ωPBE-D3(BJ)": 10.9, "CCSD(T)": 18.5, "ωB97M-V in C-PCM": 10.5}, "energy_without_thermal_terms_by_ωB97M-V_kJ_per_mol": -58.0, "centre": "Si2", "centre's_charge": 1.98, "centre's_neighbours": [{"atoms": "Si2–N5", "group": "NH₂(Si), which leaves", "length_ang": 1.89, "bond_order": 0.49, "charge": -0.98, "hydrogen_bonds_accepted": 0}, {"atoms": "Si2–F1", "group": "F", "length_ang": 1.65, "bond_order": 0.59, "charge": -0.6, "hydrogen_bonds_accepted": 0, "angle_from_the_leaving_atom": 145}, {"atoms": "Si2–F3", "group": "F", "length_ang": 1.686, "bond_order": 0.52, "charge": -0.62, "hydrogen_bonds_accepted": 0, "angle_from_the_leaving_atom": 86}, {"atoms": "Si2–F4", "group": "F", "length_ang": 1.669, "bond_order": 0.54, "charge": -0.63, "hydrogen_bonds_accepted": 0, "angle_from_the_leaving_atom": 87}, {"atoms": "Si2–F7", "group": "F", "length_ang": 2.666, "bond_order": 0.1, "charge": -0.74, "hydrogen_bonds_accepted": 2, "angle_from_the_leaving_atom": 65}, {"atoms": "Si2–O8", "group": "OH", "length_ang": 1.659, "bond_order": 0.71, "charge": -0.93, "hydrogen_bonds_accepted": 0, "angle_from_the_leaving_atom": 106}], "other_changing_bonds": [{"atoms": "F7–H15", "length_ang": 1.618, "bond_order": 0.1}]}, "intermediate 3", "saddle 4", "the products' complex"], "barrier_at_25_C_kJ_per_mol": {"ωB97M-V": 34.2, "PBE0-D3(BJ)": 37.4, "r²SCAN-D4": 32.0, "LC-ωPBE-D3(BJ)": 33.5, "CCSD(T)": 40.3, "ωB97M-V in C-PCM": 45.0}}, "other_minima": [{"point": "intermediate 5", "what": "an adduct", "molecules": "Si₂H₆NOF₃ + F⁻ + H₂O", "free_energy_at_25_C_kJ_per_mol": {"ωB97M-V": -23.3, "PBE0-D3(BJ)": -19.0, "r²SCAN-D4": -29.1, "LC-ωPBE-D3(BJ)": -22.1, "CCSD(T)": -17.6, "ωB97M-V in C-PCM": -23.5}, "energy_without_thermal_terms_by_ωB97M-V_kJ_per_mol": -91.5, "centre": "Si2", "centre's_charge": 2.0, "centre's_neighbours": [{"atoms": "Si2–N5", "group": "NH₂(Si), which leaves", "length_ang": 2.006, "bond_order": 0.41, "charge": -0.95, "hydrogen_bonds_accepted": 0}, {"atoms": "Si2–F1", "group": "F", "length_ang": 1.67, "bond_order": 0.55, "charge": -0.63, "hydrogen_bonds_accepted": 0, "angle_from_the_leaving_atom": 174}, {"atoms": "Si2–F3", "group": "F", "length_ang": 1.634, "bond_order": 0.59, "charge": -0.6, "hydrogen_bonds_accepted": 0, "angle_from_the_leaving_atom": 86}, {"atoms": "Si2–F4", "group": "F", "length_ang": 1.638, "bond_order": 0.58, "charge": -0.6, "hydrogen_bonds_accepted": 0, "angle_from_the_leaving_atom": 85}, {"atoms": "Si2–O8", "group": "OH", "length_ang": 1.624, "bond_order": 0.8, "charge": -0.96, "hydrogen_bonds_accepted": 0, "angle_from_the_leaving_atom": 91}]}], "net_reaction": {"about": "That bond's reaction with the neutral reagent, between separate molecules in the continuum with no explicit water, each at 1 mol/L but for water, which is pure. Against eight measured equilibria, ωB97M-V's net reactions are 28 kJ/mol (109%) too favourable for the four in which HF replaces a borate's OH, and 6 (47%) off on average for the rest. Against the NBS tables (Wagman et al., J. Phys. Chem. Ref. Data 11, Suppl. 2, 1982), ωB97M-V in SMD hydrates a lone HF 14 kJ/mol (43%) too weakly, and a water 4 kJ/mol (16%) too strongly, which by itself makes the side with HF too high.", "smiles": "F + F[Si](F)(F)N[SiH3] >> F[Si](F)(F)F + N[SiH3]", "free_energy_at_25_C_kJ_per_mol": {"ωB97M-V": -42.2, "PBE0-D3(BJ)": -39.2, "r²SCAN-D4": -49.1, "LC-ωPBE-D3(BJ)": -36.0, "CCSD(T)": -45.0, "ωB97M-V in C-PCM": -45.2}, "energy_without_thermal_terms_by_ωB97M-V_kJ_per_mol": -36.1}, "other_saddles_or_held_points": {"about": "These are the structures' own B3LYP-D4 energies, with no thermal terms, above the reactants' complex. None is on the paths above.", "list": [{"between": ["intermediate 5", "intermediate 4"], "is_a_saddle": true, "energy_kJ_per_mol": -33.7, "changing_bonds_ang": ["N–H 1.21", "F–H 1.24"]}, {"between": ["intermediate 5", "an adduct"], "is_a_saddle": true, "energy_kJ_per_mol": -20.2, "changing_bonds_ang": ["Si–O 2.76"]}, {"between": ["intermediate 5", "intermediate 3"], "is_a_saddle": true, "energy_kJ_per_mol": -12.0, "changing_bonds_ang": ["Si–F 2.67"]}, {"between": ["intermediate 4", "an adduct"], "is_a_saddle": true, "energy_kJ_per_mol": -3.5, "changing_bonds_ang": ["F–H 1.31", "O–H 1.30", "O–H 1.08", "O–H 1.13"]}, {"between": ["the reactants' complex", "an adduct"], "is_a_saddle": true, "energy_kJ_per_mol": 14.6, "changing_bonds_ang": ["Si–O 2.70"]}]}, "starts_in_the_search": 9276, "series": ["Si–NHSiH₃, with NH₂ or F on the centre, in which what changes is the number of F groups on the centre", "Si–NHSiH₃, with OH or F on the centre, in which what changes is the number of F groups on the centre", "SiF–NHSiH₃, with F or NHSiH₃ on the centre, in which what changes is the number of NHSiH₃ groups on the centre", "SiF₃ bound to N, in which what changes is the group that leaves", "SiF₃ bound to SiH₃ through a bridge, in which what changes is the bridge", "SiF₃–NHSiH₃ with each etchant"], "structures_ang": {"the separate cluster": ["F -2.493 -0.786 0.443", "Si -0.960 -1.150 0.191", "F -0.866 -1.523 -1.352", "F -0.737 -2.488 1.025", "N 0.131 0.044 0.590", "Si 0.981 1.204 -0.412", "H 0.312 0.137 1.595", "H 0.671 2.580 0.040", "H 0.517 0.998 -1.800", "H 2.444 0.985 -0.320"], "the reactants' complex": ["F -1.008 -0.314 -2.887", "Si -0.643 0.286 -1.457", "F 0.236 1.592 -1.742", "F -2.005 0.891 -0.875", "N 0.086 -0.823 -0.470", "Si 0.522 -2.491 -0.690", "F 0.603 0.365 1.867", "O -1.814 1.215 2.316", "O 1.892 2.405 0.893", "H 0.324 -0.421 0.480", "H 1.987 -2.670 -0.532", "H 0.115 -2.906 -2.052", "H -0.159 -3.342 0.316", "H -2.229 1.229 1.441", "H -0.886 0.889 2.146", "H 1.399 1.623 1.269", "H 1.580 2.471 -0.021"], "saddle 1": ["F 0.322 -2.654 1.019", "Si -0.130 -1.327 0.246", "F -0.740 -1.863 -1.128", "F -1.387 -0.806 1.080", "N 1.165 -0.292 0.121", "Si 2.816 -0.355 0.661", "F -0.773 1.139 -1.090", "O -1.335 2.521 1.018", "O -3.005 0.348 -2.100", "H 0.854 0.551 -0.390", "H 3.098 0.746 1.615", "H 3.742 -0.217 -0.490", "H 3.034 -1.659 1.327", "H -1.444 1.867 1.723", "H -1.126 1.978 0.203", "H -2.131 0.640 -1.709", "H -2.959 -0.619 -2.106"], "intermediate 1": ["F -2.058 0.317 -0.483", "Si -1.252 -0.410 0.761", "F -2.212 -0.689 2.061", "F -0.907 1.153 1.399", "N 0.413 -0.804 0.682", "Si 1.133 -2.250 0.057", "F -1.675 -1.932 0.125", "O 0.708 2.859 -0.019", "O -0.305 1.692 -2.374", "H 0.121 2.139 -1.609", "H 0.752 -3.469 0.815", "H 0.808 -2.490 -1.373", "H 2.605 -2.079 0.172", "H 0.177 2.279 0.566", "H 1.629 2.617 0.164", "H 1.065 -0.094 1.011", "H -1.002 1.160 -1.956"], "saddle 2": ["F -0.377 -2.508 -0.202", "Si -1.007 -0.965 -0.398", "F -1.753 -1.286 -1.848", "F -2.313 -1.408 0.572", "N -1.332 0.744 -0.147", "Si -0.384 2.083 -0.647", "F 0.502 -0.534 -1.113", "O 0.161 -0.798 1.678", "O 2.686 -0.791 0.514", "H -2.193 0.962 0.349", "H -0.152 2.145 -2.117", "H -1.114 3.322 -0.260", "H 0.959 2.146 -0.006", "H -0.009 0.112 1.966", "H 1.123 -0.817 1.467", "H 2.094 -0.743 -0.264", "H 3.109 -1.661 0.456"], "intermediate 2": ["F 2.000 -2.164 0.441", "Si 0.574 -1.237 0.408", "F 0.095 -2.064 -0.996", "F -0.219 -2.317 1.433", "N -0.792 -0.061 0.213", "Si -1.200 1.106 1.420", "F 1.188 -0.303 1.693", "O 1.709 -0.064 -0.789", "O -0.133 1.366 -2.075", "H -0.555 0.913 -1.288", "H -1.363 0.577 2.804", "H -2.506 1.715 1.040", "H -0.197 2.200 1.474", "H -1.615 -0.516 -0.188", "H 1.185 0.470 -1.446", "H -0.537 0.954 -2.854", "H 2.365 -0.575 -1.290"], "saddle 3": ["F 2.004 -2.171 0.484", "Si 0.639 -1.183 0.349", "F 0.097 -2.083 -0.984", "F -0.242 -2.132 1.431", "N -0.787 0.021 0.088", "Si -1.239 1.126 1.386", "F 1.221 -0.180 1.592", "O 1.684 -0.133 -0.862", "O -0.004 1.333 -1.898", "H -0.517 0.723 -0.945", "H -1.355 0.468 2.707", "H -2.568 1.692 1.036", "H -0.261 2.234 1.450", "H -1.602 -0.523 -0.212", "H 1.083 0.517 -1.456", "H -0.384 0.964 -2.710", "H 2.229 -0.671 -1.458"], "intermediate 3": ["F 1.462 -0.847 -0.740", "Si 1.104 0.730 -0.226", "F 1.686 1.424 -1.655", "F 2.645 0.854 0.495", "N 0.519 -0.078 1.503", "Si -1.165 -0.706 1.562", "F 0.682 2.252 0.428", "O -0.523 0.523 -0.838", "O -1.161 -1.075 -2.898", "H 1.183 -0.827 1.734", "H -2.116 0.413 1.440", "H -1.339 -1.763 0.552", "H -1.325 -1.312 2.910", "H -1.021 1.350 -0.858", "H 0.658 0.627 2.236", "H -0.887 -0.481 -2.148", "H -0.400 -1.083 -3.496"], "saddle 4": ["F -2.415 -0.745 0.089", "Si -1.374 -0.639 -1.226", "F -0.132 -0.564 -2.375", "F -2.570 -0.687 -2.344", "N 0.898 -0.703 0.966", "Si 2.335 -0.126 0.217", "F -0.959 -2.216 -0.964", "O -1.074 0.959 -0.789", "O -0.985 1.816 1.812", "H 0.342 -0.061 1.531", "H 2.819 -1.163 -0.729", "H 3.467 0.185 1.141", "H 2.018 1.125 -0.514", "H -1.076 1.517 0.876", "H -0.359 1.372 -1.295", "H -1.821 1.566 2.232", "H 0.888 -1.637 1.372"], "the products' complex": ["F 3.556 -1.230 -0.208", "Si 1.913 -1.268 -0.194", "F 1.972 -2.926 -0.524", "F 1.926 0.387 0.244", "N -0.843 1.297 0.823", "Si -1.932 -0.010 1.188", "F 1.181 -1.594 1.242", "O 1.027 -0.998 -1.557", "O -0.206 1.458 -1.901", "H 0.155 1.105 0.952", "H -3.311 0.518 1.045", "H -1.710 -1.102 0.212", "H -1.788 -0.576 2.557", "H -0.984 1.348 -2.469", "H 0.674 -0.088 -1.693", "H -0.563 1.483 -0.971", "H -1.065 2.196 1.254"], "saddle 5": ["F 1.542 -0.165 2.598", "Si 0.909 -0.915 1.339", "F 1.942 -2.115 1.065", "F -0.393 -1.664 1.881", "N 0.770 -0.058 -0.078", "Si 1.502 -0.377 -1.628", "F -1.087 1.961 -0.254", "O -1.045 1.160 2.183", "O -2.395 0.286 -1.740", "H -2.078 -0.580 -1.446", "H 1.269 0.817 -2.470", "H 0.911 -1.566 -2.294", "H 2.957 -0.616 -1.477", "H 0.093 0.737 -0.107", "H -1.156 1.533 1.262", "H -1.837 0.624 2.332", "H -1.903 0.939 -1.165"], "intermediate 4": ["F -0.099 -0.323 -1.313", "Si 0.960 -0.512 0.035", "F 1.745 -1.709 -0.787", "F 1.996 -0.757 1.366", "N 1.457 1.131 -0.133", "Si 0.923 2.278 -1.308", "F -0.375 -1.902 3.248", "O -0.332 -1.043 0.980", "O -2.890 -1.076 0.058", "H -2.961 -1.063 -0.909", "H 1.653 3.546 -1.039", "H 1.220 1.877 -2.708", "H -0.532 2.572 -1.231", "H 2.148 1.463 0.537", "H -1.233 -1.054 0.571", "H -3.350 -1.888 0.325", "H -0.330 -1.540 2.309"], "saddle 6": ["F 0.536 0.791 -2.198", "Si 0.656 -0.139 -0.841", "F 1.456 1.130 -0.072", "F -0.478 -1.191 -1.468", "N -0.089 -0.510 0.856", "Si 0.878 -0.193 2.344", "F -1.500 1.299 -0.218", "O 1.947 -1.166 -1.018", "O -3.047 1.021 -2.240", "H -0.500 -1.450 0.859", "H 0.778 1.243 2.663", "H 0.262 -1.007 3.416", "H 2.270 -0.623 2.112", "H -2.645 0.331 -2.787", "H -0.898 0.168 0.771", "H 2.801 -0.819 -0.724", "H -2.429 1.115 -1.454"], "intermediate 5": ["F 0.071 0.835 3.480", "Si 0.510 0.721 1.873", "F 1.500 2.015 2.004", "F 1.220 -0.732 2.138", "N 1.225 0.544 0.007", "Si 0.940 -1.019 -0.855", "F -1.275 0.910 -1.152", "O -1.010 0.869 1.321", "O -2.871 -0.887 -2.089", "H 0.805 1.298 -0.551", "H 2.126 -1.852 -0.555", "H -0.276 -1.662 -0.330", "H 0.861 -0.770 -2.307", "H 2.232 0.743 0.040", "H -1.168 0.892 0.314", "H -2.645 -1.703 -1.620", "H -2.245 -0.200 -1.717"]}, "run_times": ["search by a learned potential (OrbMol-v2) plus a model of solvation (17 atoms): 1,052 s on 16 vCPUs (AMD EPYC).", "convergence of saddles, with the descents to their ends, by B3LYP-D4 in C-PCM water, in PySCF, 11 runs (17 atoms): 113 to 580 s each on 8 vCPUs (AMD EPYC, Intel Xeon).", "relaxation of the lowest candidates by B3LYP-D4 in C-PCM water, in PySCF, 10 runs (17 atoms): 25 to 227 s each on 8 vCPUs (AMD EPYC, Intel Xeon).", "vibrations by B3LYP-D4 in C-PCM water, in PySCF, 13 runs (17 atoms): 202 to 329 s each on 16 vCPUs (AMD EPYC, Intel Xeon).", "def2-TZVPD single points in PySCF, in four functionals in SMD water, and in ωB97M-V also in C-PCM and a vacuum, 20 runs (2 to 17 atoms): 11 to 447 s each on 4 vCPUs (AMD EPYC, Intel Xeon).", "search by a learned potential (OrbMol-v2) plus a model of solvation, 5 runs (2 to 10 atoms): 11 to 398 s each on 4 vCPUs (AMD EPYC, Intel Xeon).", "relaxation of the lowest candidates by B3LYP-D4 in C-PCM water, in PySCF, 5 runs (2 to 10 atoms): 12 to 163 s each on 4 vCPUs (AMD EPYC, Intel Xeon).", "vibrations by B3LYP-D4 in C-PCM water, in PySCF, 5 runs (2 to 10 atoms): 7 to 110 s each on 4 vCPUs (AMD EPYC)."]}